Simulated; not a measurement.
{"material": "amorphous SiO₂/largely crystalline HfO₂ with an oxide layer of 50% Nb and 50% W", "family": "dipole layers between amorphous silica and largely crystalline hafnia", "design": {"dopant": "W", "codopant": "Nb", "share": 50}, "added_cations_1e14_per_cm2": {"Nb": 3.63, "W": 3.63}, "method": "Learned potentials made this structure. NEP89 quenched the two films, and PET-MAD relaxed them, and then, with every mass set to 25 u, melted the middle of the stack at 5000 K, held it at 3200 K for 4.5 ps, cooled it to 1400 K in 9 ps and then to 100 K, and relaxed it. r²SCAN at 500 eV (PAW, Γ point, dipole correction) then relaxed it for up to 12 steps, towards 0.12 eV/Å. Atoms tagged 0 stayed where the potentials put them, and those tagged 2 moved as one body. The undoped stacks' and crystalline oxides' values were calculated beforehand in the DFT code, with the same PAW files. A threshold shift is the vacuum step of a blank, which is the same stack with a layer of HfO₂, less this stack's.", "check_against_measurements": "This method missed its check: for six elements, differences between mean shifts were 0.32 V off, where 0.25 was allowed and predicting no change gives 0.44. That supports a large change's direction, and not its size. The other quantities are unchecked. No measured shift was compared for Nb. No measured shift was compared for W.", "limits": "There is no silicon channel, gate metal or fixed charge, and the layer was put at the interface by hand. The potentials have no explicit long-range electrostatics. PET-MAD's energies favour large dipoles more than r²SCAN's do, so it probably exaggerates differences between layers. The slab's free faces can set its gap. The melt's height is fixed by an assumed volume for each oxide, which the added thickness mostly repeats.", "note": "This is one small glass. Its step scatters from glass to glass by 0.6 to 1.2 V, depending on the layer, so only the mean of many is a prediction. A state's shares are as the DFT code divides it among the atoms, and another division would give other shares.", "zero_of_the_shifts": "The blank only adds HfO₂ to HfO₂, which should shift nothing, yet its vacuum step lies 0.26 ± 0.05 V from that of the stack with no layer, for an unknown cause. So the zero of these shifts is unsure by about that much, and those from the blank were mostly more negative than the measured ones. This layer's mean shift is negative from the blank and positive from the stack with no layer, so the calculation doesn't show which way it moves a threshold.", "threshold_shift_of_all_cells_V": {"mean": -0.251, "standard_error": 0.067, "cells": 125, "mean_from_the_stack_with_no_layer": 0.015}, "r2SCAN": {"vacuum_step_hafnia_less_silica_eV": -0.922, "slab_gap_eV": 2.673, "highest_filled_state_shares": {"Si": 0.0, "O": 0.94, "Hf": 0.05, "W": 0.0, "Nb": 0.01}, "lowest_empty_state_shares": {"Si": 0.01, "O": 0.37, "Hf": 0.04, "W": 0.38, "Nb": 0.2}, "threshold_shift_V": -0.91, "largest_force_left_eV_per_angstrom": 0.109, "dopants": {"Nb": {"effective_coordination_number": 4.63, "oxygen_bond_angstrom": 1.909, "share_of_its_oxygens_on_Si": 0.2, "share_of_its_oxygens_on_Hf": 0.35}, "W": {"effective_coordination_number": 4.32, "oxygen_bond_angstrom": 1.811, "share_of_its_oxygens_on_Si": 0.21, "share_of_its_oxygens_on_Hf": 0.37}}, "Si_O_Si_bridges": 44, "oxygens_on_one_Si": 8, "O_O_bonds": 0}, "structure_from_the_learned_potentials": {"cell_angstrom": [10.5, 10.5, 31.0], "elements": "Si O O O O Si O Si O O O O O O O O Si O O O O Si Si O Si Si Si Si O O O O O O O O O Si O O O Si Si O O O Si O Si Si Si Si O O Si O O O O O O O Si Si O O Si Si O Si O O Hf O O O Hf O O Hf O Hf Hf Hf O O O Hf Hf Hf O O O O O O O O O O O Hf O Hf Hf O O O Hf Hf O Hf O Hf O O O O O Hf Hf O O O O O Hf O O O O Hf Hf O Hf O O O O O O O Hf Hf O O O O O O O W W O W Nb W O O Nb O O O O Nb O O O Nb O O O O O", "tags": "111110011001101000000000011101110111111111001001100110110110101100000001212111111121211212121212122122221121111111212222212221112212211122221222111111111111111111111111111111", "positions_angstrom": [[10.412, 2.092, 14.963], [9.899, 5.711, 17.07], [2.809, 6.078, 17.679], [2.618, 9.276, 12.326], [4.124, 0.151, 10.679], [8.188, 0.898, 7.133], [1.486, 5.811, 5.484], [2.709, 0.122, 11.415], [0.261, 8.322, 11.519], [5.612, 6.841, 7.481], [10.018, 4.666, 8.744], [8.49, 3.574, 10.318], [7.3, 10.288, 13.296], [2.063, 1.444, 8.104], [8.66, 9.042, 10.634], [3.98, 1.221, 6.156], [5.26, 0.381, 6.726], [0.76, 6.857, 7.8], [5.217, 0.581, 8.327], [10.128, 4.132, 6.237], [8.543, 2.496, 7.46], [6.962, 6.324, 8.279], [1.515, 7.2, 6.393], [6.756, 0.891, 6.321], [4.861, 9.972, 9.435], [1.389, 8.276, 12.639], [9.484, 2.355, 10.735], [7.92, 1.266, 13.078], [9.312, 0.175, 6.159], [2.312, 4.179, 12.245], [5.351, 4.702, 13.416], [1.676, 6.694, 12.699], [3.102, 7.544, 6.607], [1.109, 2.601, 14.037], [5.729, 7.469, 13.077], [2.461, 1.538, 12.126], [6.228, 9.395, 10.042], [1.531, 2.8, 12.504], [1.572, 10.434, 10.297], [10.238, 1.62, 9.496], [6.818, 5.541, 9.73], [4.718, 6.18, 13.208], [1.259, 4.335, 6.198], [4.125, 8.691, 8.742], [1.675, 5.695, 10.107], [7.865, 5.227, 7.414], [2.407, 1.551, 6.474], [9.106, 6.311, 10.813], [6.849, 4.093, 13.491], [0.943, 5.465, 8.621], [9.067, 4.085, 7.493], [7.677, 9.166, 9.397], [3.898, 6.142, 11.788], [0.387, 9.993, 8.023], [9.242, 7.802, 11.459], [0.77, 8.924, 14.015], [1.448, 0.438, 5.778], [8.597, 1.313, 11.598], [0.171, 2.938, 11.653], [7.754, 7.709, 8.712], [9.103, 1.594, 14.167], [8.077, 10.421, 8.478], [8.015, 5.078, 10.76], [2.343, 5.663, 11.612], [0.643, 8.482, 5.841], [5.111, 9.277, 6.402], [0.287, 9.986, 6.4], [4.492, 8.036, 7.285], [2.027, 2.975, 5.74], [0.948, 0.635, 9.025], [1.867, 4.512, 7.701], [0.686, 8.021, 16.48], [8.481, 9.685, 23.977], [7.212, 9.994, 17.829], [4.6, 9.678, 25.463], [8.818, 9.139, 15.231], [0.568, 0.719, 21.565], [3.337, 0.871, 15.056], [6.364, 7.216, 20.979], [9.813, 7.562, 18.075], [9.789, 9.614, 17.622], [7.433, 0.998, 21.372], [0.646, 0.924, 25.074], [4.737, 8.19, 21.363], [7.366, 0.936, 23.694], [8.755, 6.05, 21.787], [3.626, 7.911, 19.799], [5.898, 0.931, 25.088], [10.016, 4.273, 21.391], [3.238, 6.17, 23.983], [5.822, 10.185, 20.942], [1.791, 9.672, 25.502], [4.454, 2.267, 19.498], [4.6, 6.173, 25.465], [6.193, 4.592, 19.947], [1.793, 6.169, 25.502], [4.232, 10.377, 17.543], [7.046, 6.185, 25.516], [1.796, 2.67, 25.501], [0.892, 5.902, 21.3], [4.65, 4.429, 23.5], [0.649, 7.922, 25.079], [4.647, 0.926, 23.502], [0.648, 4.422, 25.078], [4.295, 0.968, 21.301], [5.493, 4.99, 17.048], [4.604, 2.681, 25.457], [5.847, 9.403, 15.3], [2.501, 6.356, 19.824], [7.594, 6.148, 20.021], [5.38, 7.8, 17.579], [6.112, 3.034, 18.495], [9.216, 4.636, 19.551], [2.332, 2.669, 19.525], [9.893, 0.936, 23.49], [2.291, 0.87, 20.495], [9.898, 7.93, 23.495], [4.651, 7.921, 23.505], [9.851, 9.685, 25.448], [5.897, 4.432, 25.09], [8.484, 6.185, 23.983], [8.672, 2.676, 21.885], [7.369, 7.933, 23.697], [7.046, 2.683, 25.51], [7.043, 9.683, 25.507], [10.148, 3.336, 15.958], [4.695, 4.199, 21.355], [0.759, 9.312, 21.579], [2.12, 0.922, 23.686], [9.852, 6.18, 25.456], [3.504, 9.708, 21.99], [8.482, 2.686, 23.979], [3.236, 9.672, 23.985], [5.564, 2.122, 16.854], [10.27, 7.647, 21.338], [0.932, 3.917, 18.46], [9.895, 4.433, 23.494], [2.124, 7.92, 23.693], [7.368, 4.438, 23.699], [2.12, 4.421, 23.688], [3.343, 2.774, 21.902], [9.854, 2.681, 25.45], [5.899, 7.929, 25.092], [3.236, 2.673, 23.98], [3.36, 3.654, 16.052], [9.542, 2.0, 17.866], [7.826, 6.638, 18.005], [6.854, 2.49, 13.224], [7.856, 3.955, 17.558], [8.524, 7.783, 12.916], [3.756, 6.163, 21.748], [3.031, 5.412, 16.025], [10.492, 9.4, 15.601], [0.416, 0.702, 15.721], [5.657, 9.412, 17.085], [7.084, 8.444, 13.976], [9.841, 4.032, 17.677], [8.902, 7.87, 19.878], [7.157, 7.102, 15.336], [8.8, 0.533, 18.521], [3.264, 4.476, 19.866], [9.561, 0.56, 20.191], [2.24, 1.787, 17.754], [5.889, 2.354, 21.674], [7.088, 5.549, 16.495], [8.388, 9.851, 21.995], [0.795, 7.399, 19.32], [1.479, 5.461, 15.354], [3.688, 1.665, 16.543], [0.75, 2.796, 20.93], [7.599, 4.895, 12.301], [7.495, 4.469, 14.922], [7.303, 1.622, 19.336], [3.941, 6.385, 14.656]]}, "structure_after_r2SCAN": {"cell_angstrom": [10.5, 10.5, 31.0], "elements": "Si O O O O Si O Si O O O O O O O O Si O O O O Si Si O Si Si Si Si O O O O O O O O O Si O O O Si Si O O O Si O Si Si Si Si O O Si O O O O O O O Si Si O O Si Si O Si O O Hf O O O Hf O O Hf O Hf Hf Hf O O O Hf Hf Hf O O O O O O O O O O O Hf O Hf Hf O O O Hf Hf O Hf O Hf O O O O O Hf Hf O O O O O Hf O O O O Hf Hf O Hf O O O O O O O Hf Hf O O O O O O O W W O W Nb W O O Nb O O O O Nb O O O Nb O O O O O", "tags": "111110011001101000000000011101110111111111001001100110110110101100000001212111111121211212121212122122221121111111212222212221112212211122221222111111111111111111111111111111", "positions_angstrom": [[10.342, 1.971, 14.968], [9.783, 5.547, 17.07], [2.728, 5.909, 17.691], [2.588, 9.206, 12.305], [4.1, 0.127, 10.68], [8.188, 0.898, 7.133], [1.486, 5.811, 5.484], [2.681, 0.066, 11.418], [0.23, 8.25, 11.546], [5.612, 6.841, 7.481], [10.018, 4.666, 8.744], [8.473, 3.542, 10.285], [7.247, 10.189, 13.26], [2.063, 1.444, 8.104], [8.658, 9.01, 10.64], [3.98, 1.221, 6.156], [5.26, 0.381, 6.726], [0.76, 6.857, 7.8], [5.217, 0.581, 8.327], [10.128, 4.132, 6.237], [8.543, 2.496, 7.46], [6.962, 6.324, 8.279], [1.515, 7.2, 6.393], [6.756, 0.891, 6.321], [4.861, 9.972, 9.435], [1.364, 8.208, 12.655], [9.441, 2.31, 10.731], [7.871, 1.165, 13.044], [9.312, 0.175, 6.159], [2.243, 4.105, 12.256], [5.305, 4.596, 13.41], [1.656, 6.627, 12.715], [3.102, 7.544, 6.607], [1.044, 2.512, 14.064], [5.678, 7.359, 13.085], [2.398, 1.468, 12.142], [6.23, 9.402, 10.041], [1.466, 2.726, 12.532], [1.56, 10.397, 10.28], [10.235, 1.615, 9.49], [6.798, 5.525, 9.718], [4.669, 6.072, 13.22], [1.259, 4.335, 6.198], [4.125, 8.691, 8.742], [1.657, 5.66, 10.112], [7.865, 5.227, 7.414], [2.407, 1.551, 6.474], [9.073, 6.26, 10.807], [6.805, 3.994, 13.473], [0.943, 5.465, 8.621], [9.067, 4.085, 7.493], [7.681, 9.165, 9.403], [3.865, 6.035, 11.794], [0.387, 9.993, 8.023], [9.209, 7.747, 11.458], [0.76, 8.837, 14.043], [1.448, 0.438, 5.778], [8.536, 1.253, 11.555], [0.101, 2.87, 11.692], [7.754, 7.709, 8.712], [9.06, 1.478, 14.129], [8.077, 10.421, 8.478], [7.98, 5.032, 10.755], [2.305, 5.589, 11.624], [0.643, 8.482, 5.841], [5.111, 9.277, 6.402], [0.287, 9.986, 6.4], [4.492, 8.036, 7.285], [2.027, 2.975, 5.74], [0.948, 0.635, 9.025], [1.867, 4.512, 7.701], [0.592, 7.868, 16.485], [8.416, 9.481, 24.009], [7.086, 9.851, 17.846], [4.535, 9.474, 25.495], [8.766, 9.026, 15.176], [0.462, 0.523, 21.591], [3.22, 0.77, 15.05], [6.287, 7.096, 20.959], [9.712, 7.4, 18.077], [9.676, 9.461, 17.603], [7.339, 0.801, 21.398], [0.581, 0.719, 25.106], [4.618, 7.97, 21.396], [7.301, 0.732, 23.726], [8.65, 5.859, 21.806], [3.522, 7.708, 19.818], [5.832, 0.727, 25.12], [9.921, 4.083, 21.418], [3.173, 5.965, 24.015], [5.739, 10.012, 20.96], [1.726, 9.467, 25.534], [4.37, 2.108, 19.537], [4.535, 5.968, 25.497], [6.091, 4.431, 19.981], [1.727, 5.964, 25.534], [4.097, 10.204, 17.484], [6.98, 5.98, 25.548], [1.73, 2.465, 25.533], [0.787, 5.716, 21.314], [4.585, 4.224, 23.532], [0.583, 7.717, 25.11], [4.581, 0.722, 23.534], [0.582, 4.217, 25.109], [4.204, 0.77, 21.324], [5.404, 4.876, 17.004], [4.538, 2.476, 25.489], [5.784, 9.314, 15.268], [2.391, 6.166, 19.808], [7.496, 5.989, 20.039], [5.271, 7.649, 17.508], [6.033, 2.864, 18.531], [9.107, 4.434, 19.57], [2.234, 2.494, 19.565], [9.828, 0.731, 23.522], [2.196, 0.687, 20.521], [9.832, 7.726, 23.527], [4.585, 7.716, 23.537], [9.785, 9.48, 25.48], [5.832, 4.227, 25.122], [8.418, 5.98, 24.015], [8.608, 2.471, 21.913], [7.303, 7.728, 23.729], [6.981, 2.478, 25.542], [6.978, 9.478, 25.539], [10.047, 3.182, 15.991], [4.602, 4.005, 21.382], [0.679, 9.123, 21.61], [2.054, 0.717, 23.718], [9.786, 5.975, 25.488], [3.424, 9.508, 22.014], [8.416, 2.481, 24.011], [3.171, 9.468, 24.016], [5.457, 1.984, 16.883], [10.173, 7.468, 21.361], [0.84, 3.786, 18.496], [9.83, 4.229, 23.526], [2.059, 7.715, 23.725], [7.303, 4.234, 23.731], [2.055, 4.216, 23.72], [3.256, 2.582, 21.929], [9.789, 2.477, 25.482], [5.834, 7.724, 25.124], [3.171, 2.468, 24.011], [3.279, 3.525, 16.04], [9.446, 1.856, 17.908], [7.726, 6.487, 18.025], [6.81, 2.393, 13.203], [7.743, 3.811, 17.56], [8.466, 7.696, 12.897], [3.69, 5.97, 21.781], [2.955, 5.282, 16.021], [10.428, 9.272, 15.621], [0.335, 0.585, 15.741], [5.551, 9.272, 17.051], [7.034, 8.342, 13.976], [9.739, 3.876, 17.716], [8.822, 7.694, 19.891], [7.11, 6.996, 15.339], [8.698, 0.374, 18.531], [3.167, 4.295, 19.9], [9.488, 0.363, 20.181], [2.151, 1.662, 17.767], [5.809, 2.16, 21.71], [7.009, 5.418, 16.488], [8.337, 9.665, 22.015], [0.689, 7.206, 19.316], [1.401, 5.332, 15.35], [3.587, 1.536, 16.543], [0.652, 2.613, 20.954], [7.55, 4.809, 12.285], [7.446, 4.356, 14.91], [7.221, 1.469, 19.363], [3.878, 6.263, 14.659]]}, "run_times": ["melt and quench of 2 cells with the learned potential PET-MAD, 64 runs (174 atoms): 2,181 to 5,642 s each on 4 vCPUs (AMD EPYC, Intel Xeon).", "r²SCAN relaxation, 128 runs (174 atoms): 111 to 949 s each on 16 vCPUs (AMD EPYC, Intel Xeon).", "HSE06 single point, 4 runs (174 atoms): 442 to 530 s each on 16 vCPUs (AMD EPYC)."]}